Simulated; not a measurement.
{"material": "amorphous SiO₂/largely crystalline HfO₂ with an oxide layer of 75% Gd and 25% Dy", "family": "dipole layers between amorphous silica and largely crystalline hafnia", "design": {"dopant": "Dy", "codopant": "Gd", "share": 75}, "added_cations_1e14_per_cm2": {"Dy": 1.81, "Gd": 5.44}, "method": "Learned potentials made this structure. NEP89 quenched the two films, and PET-MAD relaxed them, and then, with every mass set to 25 u, melted the middle of the stack at 5000 K, held it at 3200 K for 4.5 ps, cooled it to 1400 K in 9 ps and then to 100 K, and relaxed it. r²SCAN in VASP at 420 eV (PAW, Γ point, dipole correction) then relaxed it for up to 12 steps, towards 0.12 eV/Å. Atoms tagged 0 stayed where the potentials put them, and those tagged 2 moved as one body. A threshold shift is the vacuum step of a blank, which is the same stack with a layer of HfO₂, less this stack's. The learned potential is poor for open 4f shells, so it melted Y in place of Dy, and only the DFT relaxation tells the two apart. There Dy is trivalent, with its 4f electrons held in the core, so their levels are left out of the gap. The learned potential is poor for open 4f shells, so it melted Y in place of Gd, and only the DFT relaxation tells the two apart. There Gd is trivalent, with its 4f electrons held in the core, so their levels are left out of the gap. Our DFT code has no PAW file of Eu, Gd or Yb with 4f in the core, so VASP calculated these cells. The undoped ones are our DFT code's.", "check_against_measurements": "This method missed its check: for six elements, differences between mean shifts were 0.32 V off, where 0.25 was allowed and predicting no change gives 0.44. That supports a large change's direction, and not its size. The other quantities are unchecked. Measured with Dy alone, in other stacks: about −0.25 V from a 1 nm cap, of which an unknown share reached the interface (Van Elshocht et al., Journal of Vacuum Science and Technology B 27, 209, 2009). Measured with Gd alone, in other stacks: about −0.35 V from a cap of unknown dose, though +0.11 V without the gate's silicon overlayer (Caraveo-Frescas et al., Applied Physics Letters, 2012).", "limits": "There is no silicon channel, gate metal or fixed charge, and the layer was put at the interface by hand. The potentials have no explicit long-range electrostatics. PET-MAD's energies favour large dipoles more than r²SCAN's do, so it probably exaggerates differences between layers. The slab's free faces can set its gap. The melt's height is fixed by an assumed volume for each oxide, which the added thickness mostly repeats.", "note": "This is one small glass. Its step scatters from glass to glass by 0.6 to 1.2 V, depending on the layer, so only the mean of many is a prediction. A state's shares are of its weight inside VASP's PAW spheres, and another division would give other shares.", "caution": "Some of these results are doubtful; see the notes after them.", "zero_of_the_shifts": "The blank only adds HfO₂ to HfO₂, which should shift nothing, yet its vacuum step lies 0.26 ± 0.05 V from that of the stack with no layer, for an unknown cause. So the zero of these shifts is unsure by about that much, and those from the blank were mostly more negative than the measured ones.", "threshold_shift_of_all_cells_V": {"mean": -0.475, "standard_error": 0.069, "cells": 128, "mean_from_the_stack_with_no_layer": -0.21}, "r2SCAN": {"vacuum_step_hafnia_less_silica_eV": -1.566, "slab_gap_eV": 4.443, "highest_filled_state_shares": {"Si": 0.0, "O": 0.92, "Hf": 0.03, "Gd": 0.05, "Dy": 0.0}, "lowest_empty_state_shares": {"Si": 0.0, "O": 0.14, "Hf": 0.86, "Gd": 0.0, "Dy": 0.0}, "threshold_shift_V": -0.456, "largest_force_left_eV_per_angstrom": 0.108, "dopants": {"Dy": {"effective_coordination_number": 5.71, "oxygen_bond_angstrom": 2.299, "share_of_its_oxygens_on_Si": 0.58, "share_of_its_oxygens_on_Hf": 0.33}, "Gd": {"effective_coordination_number": 5.08, "oxygen_bond_angstrom": 2.278, "share_of_its_oxygens_on_Si": 0.52, "share_of_its_oxygens_on_Hf": 0.55}}, "Si_O_Si_bridges": 40, "oxygens_on_one_Si": 16, "O_O_bonds": 0}, "structure_from_the_learned_potentials": {"cell_angstrom": [10.5, 10.5, 29.0], "elements": "Si O Si O Si O Si Si O O O Si O Si O O O Si O O O O Si O Si O O O O Si O O O O O O Si Si Si Si Si O O O O O Si O O O O O O O O O Si O O O Si Si O O O Si O Si O O Si Si O O Hf Hf O O Hf O Hf O O O O Hf Hf O Hf O Hf O O Hf O O O O O Hf O Hf O O O O Hf O O O O Hf O O Hf O O Hf Hf O O Hf O Hf Hf O Hf O O O Hf O O O Hf O O O O O O Hf Hf O O O O Gd O Gd Gd O O O O O Dy O Gd Gd Dy O O Gd", "tags": "01010000111111011111110110011001001011101000011110000010000101001101001012122112212112211222111221112121111122121111221112221212122122122212122211111111111111111111", "positions_angstrom": [[3.743, 9.258, 7.161], [6.112, 2.652, 10.76], [0.996, 9.025, 6.32], [3.573, 1.495, 10.661], [5.669, 6.847, 7.327], [3.729, 0.395, 7.375], [1.188, 6.043, 6.0], [9.689, 3.949, 5.769], [8.93, 5.499, 13.855], [3.176, 10.377, 12.672], [4.938, 5.929, 12.084], [8.72, 1.44, 9.203], [1.314, 7.353, 10.109], [3.874, 4.785, 11.727], [6.398, 7.084, 8.752], [9.133, 7.45, 15.306], [4.696, 8.325, 13.046], [9.812, 5.975, 15.194], [0.525, 4.772, 9.768], [8.927, 0.678, 10.589], [0.928, 5.946, 15.043], [3.455, 5.077, 17.112], [3.985, 4.706, 6.122], [1.084, 1.225, 11.996], [2.833, 3.594, 16.985], [5.349, 4.508, 5.196], [6.988, 3.467, 7.029], [8.583, 3.03, 9.598], [2.308, 5.408, 11.751], [10.188, 5.199, 8.434], [9.614, 4.097, 7.396], [3.773, 6.139, 14.42], [8.946, 6.193, 8.719], [3.477, 3.138, 6.36], [6.474, 6.837, 14.094], [4.702, 2.614, 8.442], [4.953, 6.789, 13.491], [9.548, 4.58, 12.669], [4.595, 2.612, 10.048], [4.295, 1.884, 7.057], [7.457, 3.598, 10.598], [2.595, 9.152, 6.012], [4.532, 5.652, 7.372], [8.241, 4.316, 5.063], [0.747, 9.041, 7.93], [4.021, 4.114, 10.297], [3.991, 9.574, 13.836], [7.94, 7.412, 10.971], [3.095, 8.971, 15.028], [8.18, 1.117, 6.025], [0.695, 7.567, 5.653], [9.844, 1.242, 8.035], [0.072, 10.287, 5.831], [0.232, 5.026, 5.182], [1.868, 9.912, 10.314], [2.716, 5.594, 5.596], [6.854, 4.629, 5.878], [5.634, 1.477, 6.245], [7.288, 1.22, 8.436], [3.856, 3.653, 12.902], [9.772, 1.103, 6.383], [1.036, 5.911, 10.808], [5.046, 8.304, 6.824], [3.22, 8.6, 8.554], [7.04, 5.067, 10.179], [7.619, 6.518, 9.679], [6.85, 6.189, 6.388], [1.74, 8.719, 9.234], [0.929, 5.877, 7.611], [10.278, 2.436, 5.585], [2.399, 0.528, 11.402], [7.044, 1.832, 6.94], [4.037, 10.238, 18.329], [2.943, 3.152, 21.924], [5.345, 1.345, 18.596], [1.694, 6.644, 23.51], [5.798, 4.898, 23.934], [9.025, 6.711, 18.3], [2.599, 10.14, 19.736], [0.548, 4.895, 23.937], [1.695, 3.146, 23.51], [4.041, 1.48, 20.282], [8.193, 3.145, 21.924], [6.271, 4.73, 16.495], [9.131, 3.288, 18.254], [9.606, 8.394, 22.406], [6.945, 3.146, 23.511], [6.746, 1.388, 20.127], [2.581, 3.126, 19.896], [0.55, 8.395, 23.931], [4.357, 8.398, 22.406], [5.472, 10.148, 22.121], [4.036, 4.953, 20.061], [5.354, 4.812, 18.378], [1.313, 3.428, 17.579], [0.55, 1.396, 23.933], [8.192, 6.649, 21.924], [9.284, 1.368, 20.172], [1.099, 6.724, 17.969], [5.345, 8.58, 18.441], [2.991, 4.9, 23.882], [7.77, 6.648, 19.891], [0.22, 6.643, 22.121], [6.151, 8.517, 16.495], [8.721, 1.376, 16.424], [1.522, 1.484, 19.722], [7.931, 10.168, 19.825], [9.3, 8.368, 20.333], [0.223, 3.146, 22.12], [2.941, 10.146, 21.922], [1.226, 9.927, 18.163], [9.607, 4.894, 22.407], [3.794, 2.877, 18.148], [6.767, 4.866, 20.015], [7.919, 3.113, 19.888], [1.496, 8.324, 20.089], [8.242, 1.4, 23.882], [1.694, 10.145, 23.507], [10.495, 8.373, 18.686], [6.502, 3.097, 18.357], [2.989, 3.0, 15.49], [9.608, 1.397, 22.406], [5.799, 1.396, 23.936], [6.943, 6.647, 23.509], [7.593, 3.047, 16.398], [2.992, 8.396, 23.881], [2.688, 6.712, 19.696], [2.991, 1.398, 23.875], [4.06, 8.394, 20.28], [8.239, 4.898, 23.879], [4.357, 4.898, 22.407], [9.328, 4.936, 20.235], [8.242, 8.397, 23.882], [8.191, 10.148, 21.925], [10.35, 4.99, 18.427], [5.471, 3.147, 22.122], [2.942, 6.647, 21.924], [5.8, 8.399, 23.933], [9.154, 9.85, 18.235], [0.218, 10.145, 22.12], [7.141, 2.717, 14.505], [4.359, 1.396, 22.405], [6.945, 10.147, 23.511], [5.471, 6.648, 22.119], [8.427, 9.981, 13.631], [5.169, 0.127, 14.325], [6.769, 8.451, 19.967], [2.689, 7.148, 16.12], [10.294, 5.85, 11.884], [7.208, 6.672, 16.278], [5.041, 2.306, 14.451], [1.473, 4.873, 19.772], [0.101, 3.518, 13.252], [6.238, 6.625, 18.35], [8.362, 3.664, 12.0], [5.856, 1.684, 16.475], [2.044, 4.339, 13.962], [9.293, 4.949, 16.347], [10.333, 1.26, 18.102], [8.176, 7.881, 13.054], [7.112, 10.405, 15.735], [3.685, 7.406, 18.048], [6.592, 10.306, 18.211], [9.51, 1.208, 12.549]]}, "structure_after_r2SCAN": {"cell_angstrom": [10.5, 10.5, 29.0], "elements": "Si O Si O Si O Si Si O O O Si O Si O O O Si O O O O Si O Si O O O O Si O O O O O O Si Si Si Si Si O O O O O Si O O O O O O O O O Si O O O Si Si O O O Si O Si O O Si Si O O Hf Hf O O Hf O Hf O O O O Hf Hf O Hf O Hf O O Hf O O O O O Hf O Hf O O O O Hf O O O O Hf O O Hf O O Hf Hf O O Hf O Hf Hf O Hf O O O Hf O O O Hf O O O O O O Hf Hf O O O O Gd O Gd Gd O O O O O Dy O Gd Gd Dy O O Gd", "tags": "01010000111111011111110110011001001011101000011110000010000101001101001012122112212112211222111221112121111122121111221112221212122122122212122211111111111111111111", "positions_angstrom": [[3.743, 9.258, 7.161], [6.074, 2.766, 10.756], [0.996, 9.025, 6.32], [3.482, 1.712, 10.609], [5.669, 6.847, 7.327], [3.729, 0.395, 7.375], [1.188, 6.043, 6.0], [9.689, 3.949, 5.769], [8.758, 5.714, 13.74], [3.073, 10.764, 12.668], [4.837, 6.233, 11.972], [8.709, 1.471, 9.2], [1.23, 7.475, 10.082], [3.848, 5.024, 11.611], [6.398, 7.084, 8.752], [8.971, 7.794, 15.071], [4.518, 8.642, 12.9], [9.626, 6.307, 15.035], [0.521, 4.812, 9.773], [8.873, 0.74, 10.604], [0.739, 6.278, 14.885], [3.198, 5.485, 16.98], [3.985, 4.706, 6.122], [0.97, 1.452, 11.812], [2.576, 3.999, 16.864], [5.349, 4.508, 5.196], [6.988, 3.467, 7.029], [8.543, 3.075, 9.568], [2.276, 5.599, 11.64], [10.188, 5.199, 8.434], [9.614, 4.097, 7.396], [3.565, 6.492, 14.27], [8.946, 6.193, 8.719], [3.477, 3.138, 6.36], [6.278, 7.187, 14.012], [4.702, 2.614, 8.442], [4.778, 7.108, 13.37], [9.459, 4.736, 12.657], [4.569, 2.762, 10.026], [4.295, 1.884, 7.057], [7.442, 3.666, 10.585], [2.595, 9.152, 6.012], [4.532, 5.652, 7.372], [8.241, 4.316, 5.063], [0.747, 9.041, 7.93], [4.064, 4.303, 10.211], [3.899, 9.89, 13.76], [7.963, 7.595, 10.881], [2.975, 9.337, 14.945], [8.18, 1.117, 6.025], [0.695, 7.567, 5.653], [9.844, 1.242, 8.035], [0.072, 10.287, 5.831], [0.232, 5.026, 5.182], [1.904, 10.026, 10.284], [2.716, 5.594, 5.596], [6.854, 4.629, 5.878], [5.634, 1.477, 6.245], [7.288, 1.22, 8.436], [3.78, 3.941, 12.813], [9.772, 1.103, 6.383], [0.967, 6.03, 10.754], [5.046, 8.304, 6.824], [3.22, 8.6, 8.554], [7.084, 5.174, 10.271], [7.642, 6.596, 9.674], [6.85, 6.189, 6.388], [1.743, 8.804, 9.233], [0.929, 5.877, 7.611], [10.278, 2.436, 5.585], [2.314, 0.75, 11.315], [7.044, 1.832, 6.94], [3.766, 10.675, 18.217], [2.627, 3.618, 21.773], [5.07, 1.774, 18.496], [1.378, 7.11, 23.36], [5.481, 5.364, 23.783], [8.727, 7.167, 18.163], [2.32, 10.573, 19.603], [0.231, 5.361, 23.786], [1.378, 3.612, 23.359], [3.764, 1.942, 20.154], [7.876, 3.611, 21.774], [6.048, 5.165, 16.451], [8.825, 3.754, 18.137], [9.29, 8.86, 22.255], [6.628, 3.612, 23.36], [6.471, 1.822, 20.01], [2.297, 3.568, 19.76], [0.234, 8.861, 23.78], [4.04, 8.864, 22.255], [5.155, 10.614, 21.97], [3.742, 5.403, 19.941], [5.082, 5.252, 18.282], [1.052, 3.852, 17.452], [0.233, 1.862, 23.782], [7.875, 7.115, 21.773], [8.993, 1.814, 20.024], [0.803, 7.167, 17.856], [5.072, 9.013, 18.328], [2.674, 5.366, 23.732], [7.476, 7.096, 19.76], [-0.096, 7.109, 21.97], [5.944, 8.924, 16.428], [8.475, 1.838, 16.291], [1.263, 1.921, 19.604], [7.656, 10.61, 19.68], [9.013, 8.842, 20.188], [-0.094, 3.612, 21.969], [2.624, 10.612, 21.772], [0.964, 10.352, 18.038], [9.291, 5.36, 22.256], [3.525, 3.296, 18.034], [6.488, 5.308, 19.889], [7.622, 3.551, 19.757], [1.209, 8.768, 19.955], [7.925, 1.866, 23.731], [1.377, 10.611, 23.357], [10.219, 8.823, 18.558], [6.189, 3.525, 18.273], [2.782, 3.376, 15.386], [9.291, 1.863, 22.256], [5.482, 1.862, 23.785], [6.626, 7.113, 23.358], [7.282, 3.447, 16.308], [2.675, 8.862, 23.73], [2.387, 7.152, 19.574], [2.675, 1.864, 23.725], [3.762, 8.86, 20.148], [7.922, 5.364, 23.728], [4.04, 5.364, 22.256], [9.035, 5.412, 20.099], [7.926, 8.863, 23.732], [7.875, 10.614, 21.774], [10.057, 5.438, 18.3], [5.154, 3.613, 21.971], [2.625, 7.113, 21.773], [5.483, 8.865, 23.782], [8.863, 10.272, 18.061], [-0.098, 10.611, 21.97], [6.86, 3.218, 14.419], [4.043, 1.862, 22.254], [6.629, 10.613, 23.361], [5.154, 7.114, 21.968], [8.23, 10.341, 13.643], [5.118, 0.38, 14.252], [6.491, 8.904, 19.839], [2.434, 7.533, 16.005], [10.248, 5.945, 11.838], [7.04, 7.077, 16.213], [4.825, 2.574, 14.323], [1.188, 5.311, 19.625], [0.024, 3.731, 13.317], [5.943, 7.066, 18.27], [8.37, 3.702, 11.979], [5.646, 2.082, 16.382], [1.948, 4.716, 13.846], [9.104, 5.388, 16.265], [10.083, 1.72, 17.953], [7.964, 8.255, 12.953], [6.951, 10.772, 15.688], [3.416, 7.816, 17.954], [6.309, 10.744, 18.11], [9.433, 1.454, 12.547]]}, "notes_on_the_results": {"known_limit": "Where our DFT code holds a lanthanide's 4f shell in the core, it uses pslibrary's PAW files with an added f projector. That projector was set by agreement with VASP, so a repeat in VASP isn't wholly independent. "}, "run_times": ["melt and quench of 2 cells with the learned potential PET-MAD, 64 runs (164 atoms): 1,963 to 4,196 s each on 4 vCPUs (AMD EPYC, Intel Xeon).", "r²SCAN relaxation in VASP, 128 runs (164 atoms): 984 to 3,728 s each on 16 vCPUs (AMD EPYC, Intel Xeon).", "HSE06 single point in VASP, 4 runs (164 atoms): 1,331 to 1,927 s each on 16 vCPUs (AMD EPYC, Intel Xeon)."]}